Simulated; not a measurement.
{"formula": "KSc2F7", "space_group": "Cmmm", "property": "point defect", "of": {"defect": "F vacancy", "site": ["F", "8q", 0.1893, 0.1444, 0.5]}, "method": {"name": "r²SCAN supercell at one k-point, searched from several starting structures in PBEsol, corrected for its size, and set against HSE06's band edges", "program": "VASP 6.6.1, with our DFT code for the band edges and the permittivity, our DFT code for the search for higher spins, and pydefect 0.10.1 for the correction", "known_error": "Seven anion vacancies' levels were 0.6 eV from measured ones on average; formation energies were 0.5 eV off for Schottky and Frenkel pairs, nearly all in halides, and a like calculation of neutral oxygen vacancies was 0.8 eV off."}, "notes": ["Charges from +1 to −1 were calculated, in a supercell of 60 atoms whose images lie 10.2 Å apart. There, at one mean-value k-point, away from Γ, VASP relaxed nine defect structures with PBEsol, and then, with r²SCAN, the best at each charge that the defect held. A relaxation stops, often at its first step in the second functional, once it is predicted to gain under 4 meV more in the first or 8 meV in the second, and that gain is counted. One that runs out of steps may have up to 50 meV left. The size correction (after Kumagai and Oba) uses a static permittivity of 7.5 to 11.6 by axis. Of three sites it is on the one that is lowest at a charge of +1, by 0.45 and 1.31 eV in PBEsol. Its other charges were started only there, and on another site its levels may differ.", "The remaining notes are on the crystal's structure and ground state.", "The gap of a halide in r²SCAN is typically 25 to 35% too narrow, by our tests."], "caution": "Some of these results are doubtful; see the notes after them.", "structure": {"cell": {"a": 6.525, "b": 10.59, "c": 4.043}, "sites": [["K", "2a", 0, 0, 0], ["Sc", "4j", 0, 0.3068, 0.5], ["F", "2c", 0.5, 0, 0.5], ["F", "4i", 0, 0.2968, 0], ["F", "8q", 0.1893, 0.1444, 0.5]], "relaxed_in": "r²SCAN", "starting_structure": "a calculated one from the Materials Project"}, "values": {"host_band_gap_eV": 8.34, "stable_charges": [1, 0, -1], "further_charges_may_be_stable": true, "transition_levels": [{"charges": "+1/0", "above_valence_band_eV": 7.23, "below_conduction_band_eV": 1.11}, {"charges": "0/-1", "above_valence_band_eV": 8.14, "below_conduction_band_eV": 0.21}], "formation_energy_with_fermi_level_at_valence_band_top_eV": {"+1": -6.58, "0": 0.65, "-1": 8.79}, "formation_energy_with_fermi_level_in_mid_gap_eV": -2.41, "growth_for_these_energies": {"favours_the_defect": "most", "chemical_potentials_from_elements_at_0_K_eV": {"F": -5.75}, "in_equilibrium_with": ["elemental Sc", "solid KScF₄ (structure by analogy)"]}, "opposite_growth": {"chemical_potentials_from_elements_at_0_K_eV": {"F": -1.09}, "in_equilibrium_with": ["F₂ gas at 1000 K and 1 bar"], "adds_to_formation_energy_eV": 4.66}, "unpaired_electrons": {"+1": 0, "0": 1, "-1": null}, "capture_of_a_carrier": {"charge_before": 0, "captures": "hole", "zero_phonon_line_eV": 7.23, "relaxation_energy_eV": 2.05, "mean_phonon_energy_meV": 46, "huang_rhys_factor": null, "classical_barrier_to_nonradiative_capture_eV": null, "emission_peak_if_radiative_eV": 5.18, "emission_width_at_300_K_eV": 0.86}}, "ground_state": {"method": "r²SCAN", "program": "our DFT code", "energy_above_hull_meV_per_atom": 0, "magnetic_order": "none"}, "notes_on_the_results": {"notes": ["Aligned by the mean electrostatic potential, HSE06's valence-band top lies 1.03 eV below r²SCAN's, and its conduction-band bottom 0.73 eV above r²SCAN's, whose gap is 6.58 eV with the supercell's settings. Unless it is said below, a deep level stays put while those edges move, so its depth changes by that edge's shift.", "At a charge of +1, one F atom nearby moves 1.1 Å, to lie between two empty sites, and then has 2 Sc at 2.01 Å. At a charge of 0, with one unpaired electron and 86% of the atoms' spin on two Sc, its 2 nearest Sc (at first 2.10 Å away) move by under 0.05 Å on average, and its 3 nearest F (at first 2.37 to 2.54 Å away) move about 0.05 Å inwards. At a charge of −1, its 2 nearest Sc (at first 2.10 Å away) move about 0.1 Å inwards, and its 3 nearest F (at first 2.37 to 2.54 Å away) move by under 0.05 Å on average.", "Where a closed shell's last filled and first empty orbitals lay close in energy and were at least partly localised, our DFT code relaxed it in r²SCAN both without spin and as a triplet. For the charge of −1, where they lay 0.14 eV apart, the triplet puts an electron into the conduction band, and so isn't counted as a state of the defect; its total energy is 0.15 eV lower than the closed shell's. With the true, wider gap the defect might hold such a triplet, so the spin at −1 is unsure in r²SCAN. No state with opposed spins and no net moment was sought.", "At a charge of 0 the defect can capture a hole from the valence-band top, which frees 7.23 eV. The atoms then move, by 5.9 amu^½ Å in mass-weighted distance, and give 2.05 eV to phonons, so the emission peaks at 5.18 eV. Of that relaxation, 0.68 eV is the correction for the cell's size, mostly for the ions' polarisation beyond it. The motion and its forces are only those within the cell. By the forces that set off that motion, the phonons' mean energy is 46 meV. That makes the band 0.73 eV wide at half its height in the cold, and 0.86 eV at 300 K. The classical barrier to capture and the Huang–Rhys factor are too sensitive to the small forces that were left on the initial structure to be given. Any error in HSE06's gap passes into these energies. Stiff modes rule the phonons' mean energy, so a Huang–Rhys factor made from it would be a lower bound. The hole is taken from its band's edge, though by this method it first traps itself in this crystal, by 1.97 eV, which would lower the zero-phonon line by as much. In our tests in GaN, this method's emission peaks were 0.15 to 0.9 eV too low.", "A separate search, for the crystal's doping limits, found this defect lower, with a formation energy at the valence-band top of 8.52 eV at a charge of −1, though perhaps on another site. So a stable charge or a level may be missing or wrong here.", "F₂ is taken as no richer than at 1000 K and 1 bar, and all else is at 0 K. With the Fermi level less than 6.58 eV above the valence-band top its energy is below zero, so it would form until it had pushed the Fermi level back.", "The level (0/−1) lies inside r²SCAN's own conduction band, and would leave the gap if it moved with that edge to HSE06's. By this method, the last electron at a charge of −1 is bound hardly more deeply, if at all, than one that traps itself in the perfect crystal, which gains 0.97 eV with its self-interaction avoided. So it may belong or pass to the host, and that charge may not be stable. Only the nearest neighbours are listed, so longer bonds may be left out. HSE06 often makes so wide a gap too narrow, by a few tenths of an eV or, in the widest, by over 2 eV, so levels may lie further from one edge or both than is given, and one just inside the true gap may be missed. The edges' error also passes into the formation energies of charged states, and of those with a shallow or localised carrier."]}, "run_times": {"this_property": ["Our DFT code, r²SCAN single point (10 atoms, 72 k-points): 8 s on 4 vCPUs (Intel Xeon).", "Our DFT code, HSE06 single point with band energies (10 atoms, 45 k-points, bands at 3 k-points): 15 s on 16 vCPUs (Intel Xeon).", "Our DFT code, r²SCAN single point with band energies (10 atoms, 175 k-points, bands at 4 k-points): 14 s on 4 vCPUs (Intel Xeon).", "Our DFT code, r²SCAN DFPT Γ-point phonons, permittivity and Born charges with their ground state (10 atoms, 72 k-points, further k-points of its own for the field's response): 17 s on 16 vCPUs (AMD EPYC).", "pydefect, finite-size charge corrections, 11 runs: 2 to 5 s each on 4 vCPUs, summing to 25 s.", "Our DFT code, r²SCAN relaxation of a supercell's atoms, to compare its spins, 2 runs (59 atoms, 1 k-point): 1.8 min (2 steps) and 7.9 min (spin-polarised, 6 steps) on 4 vCPUs (Intel Xeon).", "Its runs, timed or not, include those on the perfect crystal, and any on an element, but not those behind its hull of competing phases."]}}